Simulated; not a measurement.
{"property": "XPS core-level shifts at a defect", "host": "4H-SiC", "formula": "SiC", "space_group": "P6_3mc", "defect": "C on a site of Si next to N on a site of C", "symbol": "C_Si–N_C(-1)", "charge": -1, "series": ["Core-level shifts of N in 4H-SiC", "Core-level shifts of the host's atoms around a guest on a site of C next to C on a site of Si in 4H-SiC"], "method": "Every value is calculated by DFT, and not measured, in the plane-wave PAW program VASP 6.6.1. The cell has 160 sites, on a lattice from r²SCAN in our DFT code, with one mean-value k-point, a cutoff of 410 eV and the PAW files C, N and Si_GW. The start is the lowest state of this charge in an earlier search of many sites, shapes and spins, in r²SCAN and HSE06. Its relaxation is in the meta-GGA r²SCAN, as a closed shell. That state's bonds, charges and core levels are used to choose at most three atoms, within 5.5 Å of the defect. On that structure, r²SCAN, the screened hybrid HSE06 and the GGA PBEsol give each one's binding energy as the difference of two total energies (ΔSCF), without and with a whole core hole. Its electron leaves the cell, the valence electrons relax, and the atoms and the other core electrons are held. The hole has no spin, and there is no spin–orbit coupling. Such an energy holds a constant of the PAW file, so only its shift is given, from a reference in the same supercell. Our own code aligns each cell with the perfect one by its far atoms' core levels, and takes out the potential of a charged defect's images, as Kumagai and Oba's point charges (Phys. Rev. B 89, 195205) in the crystal's calculated static permittivity. Bader charges are from critic2, with the smooth valence density summed in the whole density's basins, so they can differ from all-electron ones. The warm-ups start from neutral atoms' density, which in a charged cell draws a harmless warning from VASP's mixer (BRMIX).", "definitions": "A positive shift is to a higher binding energy. It's that between two peaks of one sample, with one Fermi level, in the limit of few defects. A defect that moves the Fermi level also moves all the peaks together, which isn't counted. A charged defect's own potential is counted, with no screening by free carriers or by a nearby defect of the other sign. The initial-state part is from the Kohn–Sham core level in the ground state, and the screening part is the rest, which is negative where the electrons screen the hole better than at the reference. The final state is the one that an SCF with a closed shell reached, and there are no satellites, widths or intensities. Few atoms lie beside a dilute defect, so a shift doesn't show that its peak could be seen. A small v is a vacancy.", "lab_check": "This method missed its lab check, whose mark was a mean miss of 25%. On 36 shifts of a host's atom with one or two known bonds changed, r²SCAN's mean miss was 0.63 eV, or 56% of the measured shifts' mean size (59% in HSE06 and 52% in PBEsol). Of the 34 that were measured at 0.3 eV or more, it gave 33 the right sign and 1 almost no shift, but it gave the smaller shift of Si–H in silicon the wrong sign. All are lines of O, C, Si, Ge or As, so no metal's line was checked, and none was measured at a lone defect in a bulk crystal. They are of the same bond at a surface, at an interface or in a film, where its strain, screening and charge differ. Our shift was too large in 13 of the 14 where our defect was charged (mostly O–H), and too small in 15 of the 22 where it was neutral. On 6 shifts between two forms of a guest, mostly in heavily doped or implanted samples, r²SCAN's mean miss was 2.55 eV (89%), with every sign right. Most of that miss is from two shifts in SiO₂ between forms of opposite charge, which it made about 2.5 times too large.", "known_error": "In our tests in r²SCAN, a cell about twice as large moved 35 shifts at 16 charged defects by a mean 0.02 eV (1.5% of their mean size) and at most 0.08, and 12 shifts at 6 neutral ones by a mean 0.04 eV (6%) and at most 0.15, at a deep defect in silicon. A cutoff of 600 eV with harder PAW files for the light elements moved 20 shifts by a mean 0.01 eV (0.7%). Like atoms' core levels in the perfect cells differ by up to 0.04 eV, and mostly by under 0.01, so a shift of under 0.1 eV means little. Searching 61 defects again, with three times the random moves, found a lower state at 7 of their 183 stable charges (4%).", "notes": ["In our tests on a few gas molecules, the frozen core of this PAW file for Si made Si 2p shifts about 10% larger than all-electron ΔSCF's in PySCF with bonds to F or Cl, and about 20% with bonds to O."], "lines": [{"line": "N 1s", "atom": "N2", "which": "the defect's own N", "neighbours_in_r²SCAN": "3 Si at 1.77 Å", "Bader_charge_in_r²SCAN_e": -2.27, "against": "the line of N_C(+1) in the same crystal", "shift_eV": {"r²SCAN": -2.36, "HSE06": -2.4, "PBEsol": -2.25}, "agreement_between_methods": "The three methods agree on the sign. They span 0.15 eV, or 6% of their mean size.", "parts_in_r²SCAN_eV": {"initial_state": -2.65, "screening": 0.29}, "alignment_and_images_included_in_r²SCAN_eV": -0.73, "reference_sites_in_r²SCAN": [{"neighbours": "4 Si at 1.91 to 1.92 Å", "Bader_charge_e": -2.29}]}, {"line": "C 1s", "atom": "C1", "which": "part of the defect itself, on no site of C's own or sharing one", "neighbours_in_r²SCAN": "3 C at 1.61 to 1.62 Å", "Bader_charge_in_r²SCAN_e": -0.3, "against": "the mean line of C's sites in the perfect crystal", "shift_eV": {"r²SCAN": 0.79, "HSE06": 0.75, "PBEsol": 0.83}, "agreement_between_methods": "The three methods agree on the sign. They span 0.08 eV, or 10% of their mean size.", "parts_in_r²SCAN_eV": {"initial_state": 1.37, "screening": -0.58}, "alignment_and_images_included_in_r²SCAN_eV": -0.4, "reference_sites_in_r²SCAN": [{"share": 0.5, "neighbours": "4 Si at 1.88 to 1.90 Å", "Bader_charge_e": -2.73, "shift_from_the_mean_eV": -0.03}, {"share": 0.5, "neighbours": "4 Si at 1.89 Å", "Bader_charge_e": -2.73, "shift_from_the_mean_eV": 0.03}]}, {"line": "Si 2p", "atom": "Si6", "which": "the Si whose bonds the defect changes most, or one of several such, which is on or near a site of its own, 1.8 Å from the nearest part of the defect", "neighbours_in_r²SCAN": "1 N at 1.77 Å and 3 C at 1.88 to 1.89 Å", "Bader_charge_in_r²SCAN_e": 2.81, "against": "the line of Si on the same kind of site in the perfect crystal", "shift_eV": {"r²SCAN": 0.0, "HSE06": -0.01, "PBEsol": -0.03}, "shift_from_the_mean_line_of_all_its_sites_eV": {"r²SCAN": 0.02, "HSE06": 0.01, "PBEsol": -0.01}, "agreement_between_methods": "The three methods agree that it's within 0.1 eV of zero. They span 0.03 eV.", "parts_in_r²SCAN_eV": {"initial_state": -0.11, "screening": 0.11}, "alignment_and_images_included_in_r²SCAN_eV": -0.39, "reference_sites_in_r²SCAN": [{"share": 0.5, "neighbours": "4 C at 1.88 to 1.89 Å", "Bader_charge_e": 2.74, "shift_from_the_mean_eV": -0.02}, {"is_this_atom's": true, "share": 0.5, "neighbours": "4 C at 1.89 to 1.90 Å", "Bader_charge_e": 2.73, "shift_from_the_mean_eV": 0.02}]}], "structure_in_r²SCAN": {"shape": "One C lies 0.79 Å from a 4-fold site of Si, with 3 C at 1.61 to 1.62 Å. One N lies 0.32 Å from a 4-fold site of C, with 3 Si at 1.77 Å. Those two atoms are 3.00 Å apart. The site of Si that holds C is of kind 1 of 2, which has 4 C at 1.88 to 1.89 Å in the perfect crystal. The site of C that holds N is of kind 1 of 2, which has 4 Si at 1.88 to 1.90 Å in the perfect crystal.", "largest_force_eV_per_Å": 0.01, "triplet_above_the_closed_shell_at_this_structure_and_k_point_eV": 1.23, "nearest_and_most_shifted_atoms": {"columns": "atom, x, y and z (Å from the defect's middle), Bader charge (e), and initial-state shift (eV; C 1s, N 1s and Si 2p) from its own site in the perfect crystal, or for one of the defect's own atoms from its reference", "rows": ["C1 -1.223 -0.706 0.507 -0.30 +1.37", "N2 1.223 0.706 -0.507 -2.27 -2.65", "C3 -0.639 -0.370 1.968 -2.08 +0.10", "C4 -2.027 0.436 -0.305 -2.06 +0.13", "C5 -0.638 -1.976 -0.302 -2.06 +0.15", "Si6 1.007 0.580 -2.254 +2.81 -0.11", "Si7 1.010 2.319 0.187 +2.82 -0.10", "Si8 2.513 -0.286 0.187 +2.82 -0.10", "Si9 -2.136 -1.235 2.676 +2.72 -0.58", "Si10 -3.602 -0.382 0.271 +2.73 -0.58", "Si11 -2.131 -2.937 0.270 +2.73 -0.58", "C12 4.079 0.562 -0.402 -2.74 -0.39", "C13 2.527 3.251 -0.402 -2.74 -0.39", "C14 0.971 2.340 -2.919 -2.74 -0.31", "C15 2.512 -0.331 -2.918 -2.74 -0.31", "C16 -3.684 -2.131 -0.398 -2.76 -0.57", "C17 -3.693 -0.337 2.146 -2.76 -0.56", "C18 -2.137 -3.035 2.146 -2.76 -0.56", "C19 -2.134 -1.232 4.628 -2.73 -0.48"]}, "references": {"N_C(+1)": "One N lies on a 4-fold site of C, with 4 Si at 1.91 to 1.92 Å. The site of C that holds N is of kind 1 of 2, which has 4 Si at 1.88 to 1.90 Å in the perfect crystal."}, "primitive_cell_Å": ["3.0779 0.0000 0.0000", "-1.5390 2.6655 0.0000", "0.0000 0.0000 10.0772"], "supercell_matrix": [[0, 4, 0], [2, -1, -1], [-5, -2, 0]], "nearest_image_Å": 12.3}, "run_times": ["r²SCAN relaxation in VASP, with core levels and a triplet's single point, 2 runs (160 atoms): 335 to 338 s each on 16 vCPUs (AMD EPYC, Intel Xeon).", "r²SCAN relaxation of the perfect cell in VASP, with core levels and Bader charges (160 atoms): 369 s on 16 vCPUs (AMD EPYC).", "r²SCAN single point in VASP, and its Bader charges in critic2, 3 runs (160 atoms): 193 to 254 s each on 16 vCPUs (AMD EPYC, Intel Xeon).", "r²SCAN single points without a core hole and with each, in VASP, from a semilocal warm-up, 4 runs (160 atoms): 234 to 752 s each on 16 vCPUs (AMD EPYC, Intel Xeon).", "HSE06 single point without a core hole, in VASP, from a semilocal warm-up, 3 runs (160 atoms): 413 to 729 s each on 16 vCPUs (AMD EPYC).", "HSE06 single point with a core hole, in VASP, from a semilocal warm-up, 8 runs (160 atoms): 397 to 875 s each on 16 vCPUs (AMD EPYC).", "PBEsol single points without a core hole and with each, in VASP, from a semilocal warm-up, 4 runs (160 atoms): 180 to 338 s each on 16 vCPUs (AMD EPYC).", "PBEsol single point without a core hole, in VASP, from a semilocal warm-up (160 atoms): 72 s on 16 vCPUs (AMD EPYC)."]}